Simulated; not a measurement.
{"formula": "K2Pb2US6", "space_group": "C2/m", "property": "effective masses", "method": {"name": "r²SCAN+rVV10 without spin–orbit coupling or phonons, as the bare bands' conductivity masses, averaged over each edge's carriers at 300 K", "program": "The DFT code and BoltzTraP2 26.3.1"}, "notes": ["A carrier's mass is the harmonic mean over directions.", "The distance to the next band is the least at one k-point, among the states within 0.1 eV of the edge.", "A density-of-states mass gives the effective density of states at 300 K, and can lie under the conductivity mass where a band isn't parabolic.", "Values are capped at 50 mₑ. A heavier mass is only rough, and the interpolation's noise can make it far too light.", "In reality an actinide's 5f bands are much changed by spin–orbit coupling and by correlation, which are left out, so the figures for any edge that is made of them are only a rough guide.", "Coordinates of k are in the reciprocal axes of the conventional cell.", "The remaining notes are on the crystal's structure and ground state.", "Without spin–orbit coupling, the gap in r²SCAN+rVV10 of a compound of Pb, Bi or Po can be far wider than the real one, as it is in PbTe and Bi₂Te₃.", "With spin–orbit coupling a gap in r²SCAN+rVV10 is usually too narrow, so it needn't be nearer the real one than the gap without."], "caution": "Some of these results are doubtful; see the notes after them.", "values": {"electron_mass_mₑ": "over 50", "electron_masses_by_direction_mₑ": {"at 5° from a": "over 50", "along b": "over 50", "at 5° from the normal to the ab plane": "over 50"}, "electron_density_of_states_mass_mₑ": 33, "effective_density_of_conduction_states_at_300_K_per_cm3": 4.7e+21, "conduction_bottom_at": "zone-boundary point k = (0.5, 0.5, 0)", "distance_to_the_next_conduction_band_eV": 0.23, "hole_mass_mₑ": 1.0, "hole_masses_by_direction_mₑ": {"along b": 0.63, "along a": 0.76, "normal to the ab plane": 13}, "hole_density_of_states_mass_mₑ": 3.1, "effective_density_of_valence_states_at_300_K_per_cm3": 1.4e+20, "valence_top_at": "zone-boundary point k = (0.5, 0.5, 0)", "distance_to_the_next_valence_band_eV": 0.45}, "structure": {"cell": {"a": 7.282, "b": 12.221, "c": 7.621, "beta": 109.34}, "sites": [["K", "4g", 0, 0.1799, 0], ["Pb", "4h", 0, 0.3331, 0.5], ["U", "2c", 0, 0, 0.5], ["S", "4i", 0.2142, 0, 0.2955], ["S", "8j", 0.2194, 0.1495, 0.7044]], "relaxed_in": "r²SCAN+rVV10", "starting_structure": "a calculated one from the Alexandria database"}, "ground_state": {"method": "r²SCAN+rVV10", "program": "dft", "energy_above_hull_meV_per_atom": 39, "magnetic_order": "none"}, "notes_on_the_results": {"notes": ["Electrons, whose edge lies at the zone-boundary point k = (0.5, 0.5, 0): 520 mₑ at 5° from a, 590 along b and 5800 at 5° from the normal to the ab plane, with a harmonic mean of 790. Their density-of-states mass, with all bands and valleys, is 32.6 mₑ. At the edge's own wavevector, the next band lies 0.24 eV higher. Among the states within 0.1 eV of the edge, that vertical distance falls to about 0.23 eV.", "HSE06 puts the valence top at zone-boundary point k = (0, 0, 0.5), so the holes' masses may differ from these."], "on_the_method": {"known_error": "We have no test on bands as narrow as its electrons', whose masses depend strongly on the functional, and whose real carriers often hop as small polarons."}}, "run_times": {"this_property": ["r²SCAN+rVV10 single point with band energies, 5 runs (11 atoms, 30 k-points): from 15 s (bands at 55 k-points) to 32 s (bands at 320 k-points) on 16 vCPUs (Intel Xeon), summing to 2.2 min.", "r²SCAN+rVV10 single point with band energies (11 atoms, 30 k-points, bands at 23 k-points): 18 s on 4 vCPUs (Intel Xeon).", "BoltzTraP2, band interpolation and Boltzmann transport (11 atoms, 6 bands, 580 irreducible k-points): 22 s on 4 vCPUs (AMD EPYC).", "Together these used 38 vCPU-minutes."]}}